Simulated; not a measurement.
{"formula": "La2PtAuZn4", "space_group": "Amm2", "property": "relaxed structure and formation energy", "method": {"name": "r²SCAN", "program": "dft", "known_error": "On alloys and other crystals with few anions or none in our tests, it missed measured formation enthalpies by 0.05 eV per atom and volumes by 1.5% on average. Its competing phases and elements may have used any of our builds. Put on one zero, their energies agreed within 0.13 meV per atom in nine of ten, but about one magnetic run in fifty ended in another state."}, "notes": ["A learned potential took the relaxation's first steps, and DFT finished it. No distortion of lower symmetry was looked for, except any that an order of spins or orbitals brings, so the crystal may be unstable against one.", "The values with spin–orbit coupling rest on a further run, with no atom moved. All the others leave it out.", "The hull is built from a list of measured and predicted phases of these elements, in the same method. Most of those were relaxed by a learned potential and then loosely by DFT, which in a few left the potential's cell as it was.", "In our tests the cohesive energies of 22 transition metals missed by 0.4 eV per atom on average, and a compound carries its elements' errors in proportion.", "The states at the Fermi level are averaged over about 0.1 eV.", "A label such as La1 counts that element's sites, in the structure's order.", "The formation energy is relative to double hcp La, fcc Pt, fcc Au and hcp Zn.", "Our list of phases has no other structure of this formula, so none was compared."], "structure": {"cell": {"a": 7.06, "b": 4.538, "c": 10.065}, "sites": [["La", "2a", 0, 0, 0], ["La", "2b", 0.5, 0, 0.1669], ["Pt", "2a", 0, 0, 0.2872], ["Au", "2b", 0.5, 0, 0.873], ["Zn", "4c", 0.1843, 0, 0.7127], ["Zn", "4c", 0.3091, 0, 0.4499]], "relaxed_in": "r²SCAN", "before_relaxation": {"source": "a calculated one from the Open Quantum Materials Database", "space_group": "Amm2", "cell": {"a": 7.164, "b": 4.542, "c": 10.121}, "sites": [["La", "2a", 0, 0, 0], ["La", "2b", 0.5, 0, 0.1632], ["Pt", "2a", 0, 0, 0.2876], ["Au", "2b", 0.5, 0, 0.8697], ["Zn", "4c", 0.1861, 0, 0.7118], ["Zn", "4c", 0.3065, 0, 0.4477]]}}, "values": {"formation_energy_eV_per_atom": -0.665, "energy_above_hull_meV_per_atom": 24, "cohesive_energy_eV_per_atom": 3.52, "band_gap_eV": 0.0, "states_at_fermi_level_per_eV_per_atom": 0.5, "unenhanced_sommerfeld_coefficient_mJ_per_K2_per_mol_of_atoms": 1.17, "density_g_per_cm3": 9.59, "volume_Å3_per_atom": 20.15, "magnetic_order": "none", "formation_energy_with_spin_orbit_eV_per_atom": -0.668, "band_gap_with_spin_orbit_eV": 0.0, "states_at_fermi_level_with_spin_orbit_per_eV_per_atom": 0.5, "dimensions_of_bonding": 3, "is_polar": true, "nearest_neighbours_Å": {"Zn–Zn": 2.6, "Pt–Zn": 2.72, "Au–Zn": 2.75, "La–Pt": 2.89, "La–Au": 2.96}, "neighbours": {"La1": "3 Pt (1 at 2.89 and 2 at 3.12 Å), 10 Zn (2 at 3.17, 4 at 3.19 and 4 at 3.38 Å), 2 Au at 3.75 Å and 2 La at 3.91 Å", "La2": "3 Au (1 at 2.96 and 2 at 3.07 Å), 10 Zn (2 at 3.15, 4 at 3.21 and 4 at 3.43 Å), 2 Pt at 3.73 Å and 2 La at 3.91 Å", "Pt": "6 Zn (4 at 2.72 and 2 at 2.73 Å) and 3 La (1 at 2.89 and 2 at 3.12 Å)", "Au": "6 Zn at 2.75 Å and 3 La (1 at 2.96 and 2 at 3.07 Å)", "Zn1": "2 Zn at 2.60 and 2.79 Å, 2 Pt at 2.72 Å, 1 Au at 2.75 Å and 5 La (1 at 3.17, 2 at 3.21 and 2 at 3.38 Å)", "Zn2": "2 Zn at 2.70 and 2.79 Å, 1 Pt at 2.73 Å, 2 Au at 2.75 Å and 5 La (1 at 3.15, 2 at 3.19 and 2 at 3.43 Å) [2 more Zn at 3.41 Å]"}, "lowest_mixture_of_other_formulas": [{"formula": "LaAuZn", "space_group": "Pnma", "share_of_atoms": 0.375, "formation_energy_eV_per_atom": -0.725, "structure_is_by_analogy": true}, {"formula": "La3Zn22", "space_group": "I4_1/amd", "share_of_atoms": 0.223, "formation_energy_eV_per_atom": -0.314, "structure_is_from": "the Materials Project"}, {"formula": "LaPtZn", "space_group": "Pnma", "share_of_atoms": 0.214, "formation_energy_eV_per_atom": -0.972, "structure_is_by_analogy": true}, {"formula": "LaPt2Zn4", "space_group": "P4_2/mnm", "share_of_atoms": 0.188, "formation_energy_eV_per_atom": -0.74, "structure_is_from": "Alexandria"}], "energy_above_that_mixture_meV_per_atom": 24}, "notes_on_the_results": {"notes": ["No lower state came from starting with parallel or opposed spins."]}, "run_times": {"relaxation_and_ground_state": ["The learned potential PET-MAD, first guess at the structure, which DFT may not use (8 atoms): 12 s on 4 vCPUs (AMD EPYC).", "r²SCAN single point, 8 runs (8 atoms): from 13 s (300 k-points, light settings) to 30 s (240 k-points, spin-polarised, light settings) on 4 vCPUs (AMD EPYC), summing to 3.0 min.", "r²SCAN single point, 4 runs (16 atoms, spin-polarised, light settings): from 16 s (120 k-points) to 30 s (150 k-points) on 16 vCPUs (AMD EPYC), summing to 88 s.", "r²SCAN relaxation, 2 runs (8 atoms): 17 s (240 k-points, 6 steps) and 22 s (576 k-points, 5 steps) on 16 vCPUs (AMD EPYC).", "r²SCAN single point with band energies (8 atoms, 288 k-points, bands at 262 k-points): 16 s on 16 vCPUs (AMD EPYC).", "r²SCAN single point with density of states (8 atoms, 108 k-points, 864-point k-mesh for the density of states): 28 s on 4 vCPUs (AMD EPYC).", "r²SCAN+SOC single point with density of states (8 atoms, 108 k-points, 864-point k-mesh for the density of states): 33 s on 16 vCPUs (AMD EPYC).", "Together these used 61 vCPU-minutes."]}}